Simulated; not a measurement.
{"formula": "LaAlO3", "space_group": "R-3c", "property": "spin–orbit splittings at the band edges", "method": {"name": "r²SCAN with spin–orbit coupling", "program": "dft", "known_error": "In our tests on 11 semiconductors with no atom heavier than tellurium, r²SCAN's split-off energies were typically 5% under the measured ones (in Carrier and Wei, arXiv:cond-mat/0403409), while its gaps are usually too narrow, and its spin splittings have had only one test against measurement (Sakano et al., arXiv:1205.3005)."}, "notes": ["The bands, and so the gap, were made self-consistent with spin–orbit coupling, with no atom moved.", "The crystal has an inversion, which with time reversal keeps every level twofold, so no band's spins are split.", "Coordinates of k are in the reciprocal axes of the conventional cell.", "The remaining notes are on the crystal's structure and ground state.", "The gap in r²SCAN is typically 20 to 30% too narrow, by our tests."], "values": {"r²SCAN_gap_without_the_coupling_eV": 4.38, "r²SCAN_gap_with_the_coupling_eV": 4.38, "valence_top_at": "zone-boundary point k = (0, 0.5, 1)", "conduction_bottom_at": "Γ", "valence_spin_splitting_meV": 0, "valence_spin_splitting_coefficient_α_eV_Å": 0, "conduction_spin_splitting_meV": 0, "conduction_spin_splitting_coefficient_α_eV_Å": 0}, "measured": ["The measured band gap is 5.6 eV, an indirect gap, at room temperature, from Tauc plots, on a single crystal, taken here to be of the form with space group R-3c (Nepomniashchaia et al., Optical Materials Express, 2022).", "A measured gap includes the effects of vibrations and of spin–orbit coupling, which usually narrow it, and an optical one is lower again by the exciton's binding. Where the gap is indirect, a value that isn't said to be direct or indirect may be the lowest direct gap.", "Measured: band gap 5.6 eV (single crystal, optical measurement)."], "structure": {"cell": {"a": 5.368, "c": 13.11}, "sites": [["La", "6a", 0, 0, 0.25], ["Al", "6b", 0, 0, 0], ["O", "18e", 0.4704, 0, 0.25]], "relaxed_in": "r²SCAN", "starting_structure": "a measured one from the Crystallography Open Database"}, "ground_state": {"method": "r²SCAN", "program": "dft", "energy_above_hull_meV_per_atom": 0, "magnetic_order": "none"}, "notes_on_the_results": {"notes": ["Without the coupling, neither edge is a threefold level that lies clear of the other bands, so no split-off energy is given."]}, "run_times": {"this_property": ["r²SCAN+SOC single point with band energies (10 atoms, 108 k-points, with a search for the band edges): 37 s on 16 vCPUs (AMD EPYC)."]}}